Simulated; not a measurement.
{"formula": "KC6O3NH2Cl2", "space_group": "P-1", "property": "band gap", "method": {"name": "HSE06, without phonons or spin–orbit coupling, but for the values that name the coupling", "program": "dft", "known_error": "In our tests on 150 semiconductors to which it gave 1 to 4 eV, HSE06 missed the measured gap by 0.3 eV on average, and was up to about 1 eV too narrow in ionic ones."}, "notes": ["Coordinates of k are in the reciprocal axes of the conventional cell."], "structure": {"cell": {"a": 4.321, "b": 6.66, "c": 14.718, "alpha": 88.63, "beta": 81.11, "gamma": 77.17}, "sites": [["K", "2i", 0.1753, 0.2, 0.4474], ["C", "2i", 0.1415, 0.9765, 0.7765], ["C", "2i", 0.1683, 0.0343, 0.8629], ["C", "2i", 0.2543, 0.0741, 0.693], ["C", "2i", 0.3163, 0.1984, 0.8734], ["C", "2i", 0.4188, 0.2339, 0.7097], ["C", "2i", 0.4423, 0.2959, 0.7987], ["O", "2i", 0.2116, 0.0173, 0.6156], ["O", "2i", 0.2809, 0.5346, 0.3474], ["O", "2i", 0.4221, 0.7211, 0.4452], ["N", "2i", 0.4245, 0.6689, 0.364], ["H", "2i", 0.0773, 0.9535, 0.9222], ["H", "2i", 0.4357, 0.5819, 0.1937], ["Cl", "2i", -0.0301, 0.7699, 0.7631], ["Cl", "2i", 0.3469, 0.272, 0.9832]], "relaxed_in": "r²SCAN+rVV10", "starting_structure": "a measured one from the Crystallography Open Database"}, "values": {"band_gap_eV": 2.19, "gap_type": "direct", "valence_top_at": "zone-boundary point k = (0.5, 0, 0.5)", "conduction_bottom_at": "zone-boundary point k = (0.5, 0, 0.5)", "least_direct_gap_eV": 2.19, "band_gap_with_spin_orbit_eV": 2.19}, "ground_state": {"method": "r²SCAN+rVV10", "program": "dft", "energy_above_hull_meV_per_atom": 484, "band_gap_eV": 1.5, "magnetic_order": "none"}, "notes_on_the_results": {"notes": ["Spin–orbit coupling doesn't change the gap in r²SCAN on this structure, and so is taken not to change HSE06's.", "The remaining notes are on the crystal's structure and ground state.", "Its volume ends 7% smaller than in the measured structure from which it began. The calculation leaves out thermal and zero-point expansion."]}, "run_times": {"this_property": ["HSE06 single point with band energies (30 atoms, 30 k-points, bands at 6 k-points): 33 s on 32 vCPUs (AMD EPYC).", "r²SCAN single point, 2 runs (30 atoms): 8 s (30 k-points) and 19 s (120 k-points) on 16 vCPUs (AMD EPYC).", "r²SCAN single point with band energies, 2 runs (30 atoms, 30 k-points): 10 s (bands at 7 k-points) and 13 s (bands at 78 k-points) on 16 vCPUs (AMD EPYC).", "r²SCAN+SOC single point with band energies (30 atoms, 30 k-points, with a search for the band edges over many further k-points): 39 s on 16 vCPUs (AMD EPYC).", "Together these used 41 vCPU-minutes.", "Of these, the runs added for a study of the band edges with spin–orbit coupling (methods run: r²SCAN, r²SCAN+SOC) used 24 vCPU-minutes.", "A calculation may also rest on runs that weren't added for it."]}}